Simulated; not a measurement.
{"series": "Exchange of hydroxide, oxide or water for HF, to give M(IV) with 3 × fluoride, at a net charge of −2", "what_changes": "the element M", "about": "These values are gathered from the members' own records, and the series may have further members that aren't given here. A pair of members is compared in the methods that have both. The methods disagree on it if two put it in opposite orders, each by more than any stated margin, and it's otherwise too close to tell if one is within that margin. Signs are counted likewise. A percentage is null where the mean size is within the margin. Agreement between methods doesn't show that they're right.", "quantities": [{"quantity": "log₁₀ K of exchange, with 12 outer waters", "methods_and_checks": ["Single points in def2-TZVPD and SMD water, with any CCSD(T) in a local approximation (DLPNO) and near its basis limit, on B3LYP-D4's structures and vibrations of the lowest forms that a learned potential proposed, at 25 °C. Any CCSD(T) has ωB97M-V's outer waters. All methods share their arrangements, which scatter by about 6 kJ/mol a solute, so small differences between members may be chance. We found too few measured constants of this sort to check it. As a rough guide, this is the check of our binding constants. Against 553 binding constants that were measured, or follow from measured constants, ωB97M-V's values with 12 outer waters were 2.5 powers of ten off on average (50% of their mean size), with a mean error of +1.8.", {"for": ["Ti"], "about": "The local approximation can err more for a metal's oxo ions than for other species. On seven such reactions it was within 0.04 eV of canonical CCSD(T) for four, and off by 1.0, 2.2 and 2.3 powers of ten for the rest, the last being for HMnO₄'s pKa with no outer waters, which it puts at −2.0 against the canonical −4.3 (about 50% off)."}], "members": [{"member": "Si", "note": "[SiO₂F₂]²⁻ + HF + H₂O ⇌ [SiF₃(OH)₃]²⁻.", "ωB97M-V": 4.6, "PBE0-D3(BJ)": -0.2, "r²SCAN-D4": 1.7, "CCSD(T)": 3.0}, {"member": "Ti", "note": "[TiOF₂(OH)₂]²⁻ + HF ⇌ [TiOF₃(OH)]²⁻ + H₂O.", "ωB97M-V": 7.2, "PBE0-D3(BJ)": 6.1, "r²SCAN-D4": 5.9, "CCSD(T)": 6.6}, {"member": "Ge", "note": "[GeF₂(OH)₄]²⁻ + HF ⇌ [GeF₃(OH)₃]²⁻ + H₂O.", "ωB97M-V": 7.0, "PBE0-D3(BJ)": 5.8, "r²SCAN-D4": 5.9, "CCSD(T)": 6.6}, {"member": "Sn", "note": "[SnF₂(OH)₄]²⁻ + HF ⇌ [SnF₃(OH)₃]²⁻ + H₂O.", "ωB97M-V": 5.7, "PBE0-D3(BJ)": 5.3, "r²SCAN-D4": 4.6, "CCSD(T)": 5.4}, {"member": "Hf", "note": "[HfF₂(OH)₄]²⁻ + HF ⇌ [HfF₃(OH)₃]²⁻ + H₂O.", "ωB97M-V": 8.8, "PBE0-D3(BJ)": 8.3, "r²SCAN-D4": 7.6, "CCSD(T)": 8.7}], "agreement": {"margin": 0.5, "all methods": {"on_each_member's_sign": {"agree": 4, "disagree": 0, "too_close_to_tell": 1}, "on_each_pair's_order": {"agree": 8, "disagree": 0, "too_close_to_tell": 2}}, "PBE0-D3(BJ) against ωB97M-V": {"on_each_member's_sign": {"agree": 4, "disagree": 0, "too_close_to_tell": 1}, "on_each_pair's_order": {"agree": 8, "disagree": 0, "too_close_to_tell": 2}, "mean_difference": -1.6, "mean_absolute_difference_as_percent_of_the_mean_size": 24.0, "mean_absolute_difference_in_changes_between_members_as_percent_of_their_mean_size": 96.0}, "r²SCAN-D4 against ωB97M-V": {"on_each_member's_sign": {"agree": 5, "disagree": 0}, "on_each_pair's_order": {"agree": 9, "disagree": 0, "too_close_to_tell": 1}, "mean_difference": -1.52, "mean_absolute_difference_as_percent_of_the_mean_size": 22.8, "mean_absolute_difference_in_changes_between_members_as_percent_of_their_mean_size": 38.4}, "CCSD(T) against ωB97M-V": {"on_each_member's_sign": {"agree": 5, "disagree": 0}, "on_each_pair's_order": {"agree": 9, "disagree": 0, "too_close_to_tell": 1}, "mean_difference": -0.6, "mean_absolute_difference_as_percent_of_the_mean_size": 9.0, "mean_absolute_difference_in_changes_between_members_as_percent_of_their_mean_size": 33.3}}}, {"quantity": "log₁₀ K of exchange, with no outer waters", "methods_and_checks": ["Single points in def2-TZVPD and SMD water, with any CCSD(T) in a local approximation (DLPNO) and near its basis limit, on B3LYP-D4's structures and vibrations of the lowest forms that a learned potential proposed, at 25 °C. Each species' form was chosen by ωB97M-V, allowing for outer waters, and so needn't be its lowest without them, or in another method. We found too few measured constants of this sort to check it. As a rough guide, this is the check of our binding constants. Against 553 binding constants that were measured, or follow from measured constants, ωB97M-V's values with no outer waters were 9.3 powers of ten off on average (185% of their mean size), with a mean error of +9.3.", {"for": ["Ti"], "about": "The local approximation can err more for a metal's oxo ions than for other species. On seven such reactions it was within 0.04 eV of canonical CCSD(T) for four, and off by 1.0, 2.2 and 2.3 powers of ten for the rest, the last being for HMnO₄'s pKa with no outer waters, which it puts at −2.0 against the canonical −4.3 (about 50% off)."}], "members": [{"member": "Si", "note": "[SiO₂F₂]²⁻ + HF + H₂O ⇌ [SiF₃(OH)₃]²⁻.", "ωB97M-V": 11.5, "PBE0-D3(BJ)": 9.9, "r²SCAN-D4": 12.2, "LC-ωPBE-D3(BJ)": 10.9, "CCSD(T)": 9.9}, {"member": "Ti", "note": "[TiOF₂(OH)₂]²⁻ + HF ⇌ [TiOF₃(OH)]²⁻ + H₂O.", "ωB97M-V": 12.2, "PBE0-D3(BJ)": 12.1, "r²SCAN-D4": 12.5, "LC-ωPBE-D3(BJ)": 12.7, "CCSD(T)": 11.6}, {"member": "Ge", "note": "[GeF₂(OH)₄]²⁻ + HF ⇌ [GeF₃(OH)₃]²⁻ + H₂O.", "ωB97M-V": 10.6, "PBE0-D3(BJ)": 10.4, "r²SCAN-D4": 10.9, "LC-ωPBE-D3(BJ)": 10.9, "CCSD(T)": 10.2}, {"member": "Sn", "note": "[SnF₂(OH)₄]²⁻ + HF ⇌ [SnF₃(OH)₃]²⁻ + H₂O.", "ωB97M-V": 10.1, "PBE0-D3(BJ)": 10.0, "r²SCAN-D4": 10.5, "LC-ωPBE-D3(BJ)": 10.6, "CCSD(T)": 9.8}, {"member": "Hf", "note": "[HfF₂(OH)₄]²⁻ + HF ⇌ [HfF₃(OH)₃]²⁻ + H₂O.", "ωB97M-V": 12.2, "PBE0-D3(BJ)": 12.2, "r²SCAN-D4": 12.5, "LC-ωPBE-D3(BJ)": 12.7, "CCSD(T)": 12.1}], "agreement": {"margin": 0.5, "all methods": {"on_each_member's_sign": {"agree": 5, "disagree": 0}, "on_each_pair's_order": {"agree": 4, "disagree": 0, "too_close_to_tell": 6}}, "PBE0-D3(BJ) against ωB97M-V": {"on_each_member's_sign": {"agree": 5, "disagree": 0}, "on_each_pair's_order": {"agree": 6, "disagree": 0, "too_close_to_tell": 4}, "mean_difference": -0.4, "mean_absolute_difference_as_percent_of_the_mean_size": 3.5, "mean_absolute_difference_in_changes_between_members_as_percent_of_their_mean_size": 56.9}, "r²SCAN-D4 against ωB97M-V": {"on_each_member's_sign": {"agree": 5, "disagree": 0}, "on_each_pair's_order": {"agree": 6, "disagree": 0, "too_close_to_tell": 4}, "mean_difference": 0.4, "mean_absolute_difference_as_percent_of_the_mean_size": 3.5, "mean_absolute_difference_in_changes_between_members_as_percent_of_their_mean_size": 15.5}, "LC-ωPBE-D3(BJ) against ωB97M-V": {"on_each_member's_sign": {"agree": 5, "disagree": 0}, "on_each_pair's_order": {"agree": 6, "disagree": 0, "too_close_to_tell": 4}, "mean_difference": 0.24, "mean_absolute_difference_as_percent_of_the_mean_size": 4.2, "mean_absolute_difference_in_changes_between_members_as_percent_of_their_mean_size": 41.4}, "CCSD(T) against ωB97M-V": {"on_each_member's_sign": {"agree": 5, "disagree": 0}, "on_each_pair's_order": {"agree": 6, "disagree": 0, "too_close_to_tell": 4}, "mean_difference": -0.6, "mean_absolute_difference_as_percent_of_the_mean_size": 5.3, "mean_absolute_difference_in_changes_between_members_as_percent_of_their_mean_size": 56.9}}}, {"quantity": "the product's shortest bond from the centre to that ligand, in Å", "methods_and_checks": ["B3LYP-D4 in C-PCM water, with no outer waters. Each species' form was chosen by ωB97M-V, allowing for outer waters, and so needn't be its lowest without them, or in another method."], "members": [{"member": "Si", "note": "In [SiF₃(OH)₃]²⁻.", "B3LYP-D4": 1.741}, {"member": "Ti", "note": "In [TiOF₃(OH)]²⁻.", "B3LYP-D4": 1.919}, {"member": "Ge", "note": "In [GeF₃(OH)₃]²⁻.", "B3LYP-D4": 1.874}, {"member": "Sn", "note": "In [SnF₃(OH)₃]²⁻.", "B3LYP-D4": 2.049}, {"member": "Hf", "note": "In [HfF₃(OH)₃]²⁻.", "B3LYP-D4": 2.062}]}]}